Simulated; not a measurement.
{"formula": "Sr3Ca7Au4", "space_group": "C2/m", "property": "relaxed structure and formation energy", "method": {"name": "r²SCAN", "program": "our DFT code", "known_error": "On alloys and other crystals with few anions or none in our tests, it missed measured formation enthalpies by 0.05 eV per atom and volumes by 1.5% on average. Its competing phases and elements may have used any of our builds. Put on one zero, their energies agreed within 0.13 meV per atom in nine of ten, but about one magnetic run in fifty ended in another state."}, "notes": ["A learned potential took the relaxation's first steps, and DFT finished it. No distortion of lower symmetry was looked for, except any that an order of spins or orbitals brings, so the crystal may be unstable against one.", "The values with spin–orbit coupling rest on a further run, with no atom moved. All the others leave it out. In our tests on six compounds, our DFT code and VASP differed by 0.01 eV per atom on average in the coupling's effect on the formation energy.", "The hull is built from a list of measured and predicted phases of these elements, in the same method. Most of those were relaxed by a learned potential and then loosely by DFT, which in a few left the potential's cell as it was.", "In our tests the cohesive energies of 22 transition metals missed by 0.4 eV per atom on average, and a compound carries its elements' errors in proportion.", "The states at the Fermi level are averaged over about 0.1 eV.", "A label such as Sr1 counts that element's sites, in the structure's order.", "The formation energy is relative to fcc Sr (ferromagnetic in r²SCAN, unlike the real metal; the moments lower that metal by about 8 meV per Sr atom), fcc Ca and fcc Au.", "Our list of phases has no other structure of this formula, so none was compared."], "values": {"formation_energy_eV_per_atom": -0.49, "energy_above_hull_meV_per_atom": 65, "cohesive_energy_eV_per_atom": 2.89, "band_gap_eV": 0.0, "states_at_fermi_level_per_eV_per_atom": 0.8, "unenhanced_sommerfeld_coefficient_mJ_per_K2_per_mol_of_atoms": 1.88, "density_g_per_cm3": 4.79, "volume_Å3_per_atom": 32.97, "magnetic_order": "none", "formation_energy_with_spin_orbit_eV_per_atom": -0.503, "band_gap_with_spin_orbit_eV": 0.0, "states_at_fermi_level_with_spin_orbit_per_eV_per_atom": 0.74, "dimensions_of_bonding": 3, "is_polar": false, "nearest_neighbours_Å": {"Ca–Au": 2.99, "Sr–Au": 3.41}, "neighbours": {"Sr1": "6 Au (2 at 3.86 and 4 at 3.94 Å), 10 Ca (4 at 3.95, 4 at 4.11 and 2 at 4.42 Å) and 2 Sr at 4.64 Å", "Sr2": "4 Au (2 at 3.41 and 2 at 3.42 Å) and 9 Ca at 3.68 to 4.01 Å", "Ca1": "2 Au at 3.36 Å (180° apart), 6 Ca (4 at 3.73 and 2 at 3.87 Å) and 4 Sr at 3.90 Å [distorted cuboctahedron]", "Ca2": "3 Au (2 at 2.99 and 1 at 3.32 Å), 5 Ca (2 at 3.46, 2 at 3.56 and 1 at 3.87 Å) and 4 Sr (1 at 3.75, 2 at 3.98 and 1 at 4.42 Å)", "Ca3": "4 Au (1 at 3.11, 2 at 3.13 and 1 at 3.21 Å), 3 Ca (1 at 3.51 and 2 at 3.73 Å) and 5 Sr (2 at 3.68, 1 at 4.01 and 2 at 4.11 Å)", "Ca4": "3 Au (2 at 3.08 and 1 at 3.16 Å), 5 Ca (1 at 3.51, 2 at 3.56 and 2 at 3.73 Å) and 3 Sr (2 at 3.95 and 1 at 3.98 Å)", "Au1": "6 Ca at 3.08 to 3.36 Å and 3 Sr (2 at 3.41 and 1 at 3.86 Å)", "Au2": "5 Ca at 2.99 to 3.32 Å and 4 Sr (2 at 3.42 and 2 at 3.94 Å)"}, "lowest_mixture_of_other_formulas": [{"formula": "Ca5Au2", "space_group": "C2/c", "share_of_atoms": 0.7, "formation_energy_eV_per_atom": -0.573, "structure_is_from": "the Materials Project"}, {"formula": "Sr5Au2", "space_group": "C2/c", "share_of_atoms": 0.3, "formation_energy_eV_per_atom": -0.513, "structure_is_by_analogy": true}], "energy_above_that_mixture_meV_per_atom": 65}, "structure": {"cell": {"a": 19.24, "b": 4.641, "c": 12.214, "beta": 122.19}, "sites": [["Sr", "2a", 0, 0, 0], ["Sr", "4i", 0.3102, 0, 0.2965], ["Ca", "2c", 0, 0, 0.5], ["Ca", "4i", 0.1714, 0, 0.4247], ["Ca", "4i", 0.3151, 0, 0.9726], ["Ca", "4i", 0.4939, 0, 0.7335], ["Au", "4i", 0.1182, 0, 0.8249], ["Au", "4i", 0.3286, 0, 0.7298]], "relaxed_in": "r²SCAN", "before_relaxation": {"source": "a calculated one from the Alexandria database", "space_group": "C2/m", "cell": {"a": 19.424, "b": 4.643, "c": 12.243, "beta": 122.31}, "sites": [["Sr", "2a", 0, 0, 0], ["Sr", "4i", 0.3108, 0, 0.2985], ["Ca", "2c", 0, 0, 0.5], ["Ca", "4i", 0.1711, 0, 0.4267], ["Ca", "4i", 0.3158, 0, 0.9744], ["Ca", "4i", 0.4932, 0, 0.731], ["Au", "4i", 0.1183, 0, 0.8216], ["Au", "4i", 0.3298, 0, 0.7317]]}}, "notes_on_the_results": {"notes": ["No moments survive from a start with parallel spins. The first, coarse run had moments, which died in the relaxation."]}, "run_times": {"relaxation_and_ground_state": ["The learned potential PET-MAD, first guess at the structure, which DFT may not use (14 atoms): 12 s on 4 vCPUs (Intel Xeon).", "Our DFT code, r²SCAN single point, 2 runs (14 atoms): 37 s (81 k-points, light settings) and 69 s (24 k-points, spin-polarised) on 4 vCPUs (Intel Xeon).", "Our DFT code, r²SCAN single point, 2 runs (14 atoms): 15 s (216 k-points) and 38 s (81 k-points, spin-polarised, light settings) on 16 vCPUs.", "Our DFT code, r²SCAN relaxation, 2 runs (14 atoms, 96 k-points, spin-polarised, 5 steps): 36 s to 2.0 min each on 16 vCPUs.", "Our DFT code, r²SCAN single point with band energies (14 atoms, 108 k-points, bands at 147 k-points): 49 s on 16 vCPUs (AMD EPYC).", "Our DFT code, r²SCAN single point with density of states (14 atoms, 54 k-points, 432-point k-mesh for the density of states): 15 s on 16 vCPUs (AMD EPYC).", "Our DFT code, r²SCAN+SOC single point with density of states (14 atoms, 54 k-points, 432-point k-mesh for the density of states): 1.7 min on 16 vCPUs (Intel Xeon).", "Together these used 1.8 vCPU-hours."]}}